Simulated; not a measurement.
{"formula": "LiV2F10·2H2O", "space_group": "P1", "property": "relaxed structure and formation energy", "method": {"name": "r²SCAN+U+rVV10 (U = 1 eV on V)", "program": "dft", "known_error": "On oxides and halides with a U in our tests, it missed measured formation enthalpies by 0.03 eV per atom and volumes by 2% on average; but in 131 F-rich crystals, r²SCAN+rVV10, mostly without a U, made every volume smaller than the measured one, by 6% on average. Its competing phases and elements may have used any of our builds. Put on one zero, their energies agreed within 0.13 meV per atom in nine of ten, but about one magnetic run in fifty ended in another state."}, "notes": ["The hull is built from a list of measured and predicted phases of these elements, in the same method. Most of those were relaxed by a learned potential and then loosely by DFT, which in a few left the potential's cell as it was.", "The energies of the metals with a U, and of O₂, F₂ and Cl₂, each have a shift that is fitted to measured formation enthalpies.", "In our tests on fluorides of Cr and Co, the method favoured the metal's higher valence by about 0.2 eV per metal atom, which bears on the energy above the hull.", "The formation energy leaves out zero-point energy, which matters with so much hydrogen.", "A label such as V1 counts that element's sites, in the structure's order.", "The formation energy is relative to bcc Li, V's fitted energy, O₂'s fitted energy, H₂ molecules and F₂'s fitted energy.", "In our tests on five chlorides and bromides, the gap in r²SCAN with a U was up to 1.5 eV too narrow. We have tested no fluoride, whose gap may be several eV too narrow.", "r²SCAN+U+rVV10 can choose the wrong magnetic order, or give one to a crystal that really has none.", "A U can give moments to a compound with one d electron that really has none, as it does the metal SrVO₃, and VO₂, whose ions really pair."], "caution": "Some of these results are doubtful; see the notes after them.", "values": {"formation_energy_eV_per_atom": -2.363, "energy_above_hull_meV_per_atom": 33, "band_gap_eV": 0.31, "gap_is_direct": false, "least_direct_gap_eV": 0.37, "density_g_per_cm3": 2.83, "volume_Å3_per_atom": 10.35, "magnetic_order": "ferromagnetic", "kind_of_order_is_decided_in_this_method": false, "net_moment_μB_per_formula_unit": 1.0, "dimensions_of_bonding": 2, "is_polar": true, "nearest_neighbours_Å": {"O–H": 0.98, "H–F": 1.65, "V–F": 1.71, "Li–F": 1.8}, "neighbours": {"Li": "4 F (1 at 1.80, 1 at 1.83 and 2 at 1.87 Å) [LiF₄ tetrahedron, angles 100 to 120°]", "V1": "5 F at 1.78 to 1.91 Å and 1 O at 2.01 Å [VF₅O octahedron, angles 86 to 97°]", "V2": "5 F at 1.71 to 1.81 Å and 1 O at 2.06 Å [VF₅O octahedron, angles 81 to 98°]", "O1 and O2": "2 H at 0.98 Å (109 to 110° apart) and 1 V at 2.01 to 2.06 Å", "H1 and H3": "1 O at 0.98 Å, facing 1 F at 1.65 to 1.71 Å (O–H···F 164 to 167°)", "H2 and H4": "1 O at 0.98 Å, facing 1 F at 1.77 to 1.79 Å (O–H···F 170 to 172°)", "F1, F3 and F9": "1 V at 1.80 to 1.83 Å and 1 Li at 1.83 to 1.87 Å", "F2, F4 and F10": "1 V at 1.71 to 1.73 Å", "F5, F6 and F7": "1 H at 1.71 to 1.79 Å (bonded to another atom) and 1 V at 1.78 to 1.82 Å", "F8": "1 H at 1.65 Å (bonded to another atom), 1 Li at 1.80 Å and 1 V at 1.91 Å"}, "shortest_distances_of_other_pairs_Å": {"Li–V": 3.08}, "lowest_mixture_of_other_formulas": [{"formula": "(H3O)V(H5O2)F6", "space_group": "Pnma", "share_of_atoms": 0.316, "formation_energy_eV_per_atom": -1.793, "structure_is_by_analogy": true}, {"formula": "(H3O)VF6", "space_group": "P-1", "share_of_atoms": 0.257, "formation_energy_eV_per_atom": -2.166, "structure_is_by_analogy": true}, {"formula": "LiVOF4", "space_group": "P2_1/c", "share_of_atoms": 0.205, "formation_energy_eV_per_atom": -2.893, "structure_is_by_analogy": true}, {"formula": "VF4", "space_group": "P2_1/c", "share_of_atoms": 0.117, "formation_energy_eV_per_atom": -2.982}, {"formula": "Li2VF6", "space_group": "P4_2/mnm", "share_of_atoms": 0.105, "formation_energy_eV_per_atom": -3.146, "structure_is_from": "the Materials Project"}], "energy_above_that_mixture_meV_per_atom": 33}, "structure": {"cell": {"a": 5.43, "b": 4.984, "c": 7.625, "alpha": 81.4, "beta": 82.36, "gamma": 75.69}, "sites": [["Li", "1a", -0.0848, 0.0501, -0.012], ["V", "1a", 0.4525, 0.941, 0.784], ["V", "1a", 0.9991, 0.4469, 0.2866], ["O", "1a", 0.6306, 0.6729, 0.3377], ["O", "1a", 0.768, 0.6477, 0.7215], ["H", "1a", 0.5432, 0.7314, 0.2289], ["H", "1a", 0.5938, 0.8298, 0.4084], ["H", "1a", 0.752, 0.4537, 0.7527], ["H", "1a", 0.9432, 0.6598, 0.7311], ["F", "1a", -0.0185, 0.6722, 0.077], ["F", "1a", 0.0878, 0.7016, 0.3791], ["F", "1a", 0.1672, 0.1991, 0.8571], ["F", "1a", 0.2989, 0.2607, 0.2207], ["F", "1a", 0.251, 0.7267, 0.7328], ["F", "1a", 0.4664, 0.7806, 0.0138], ["F", "1a", 0.4838, 1.0868, 0.556], ["F", "1a", 0.6718, 0.1587, 0.8358], ["F", "1a", 0.836, 0.2398, 0.1902], ["F", "1a", 0.9606, 0.2525, 0.4904]], "relaxed_in": "r²SCAN+U+rVV10 (U = 1 eV on V)", "before_relaxation": {"source": "a calculated one from the Materials Project", "space_group": "P1", "cell": {"a": 5.676, "b": 5.888, "c": 7.659, "alpha": 86.33, "beta": 85.68, "gamma": 70.39}, "sites": [["Li", "1a", 0, 0, 0], ["V", "1a", 0.477, 0.9131, 0.7892], ["V", "1a", 0.9574, 0.4655, 0.2866], ["O", "1a", 0.636, 0.7376, 0.2892], ["O", "1a", 0.7692, 0.587, 0.7988], ["H", "1a", 0.5199, 0.7948, 0.188], ["H", "1a", 0.5927, 0.8476, 0.3909], ["H", "1a", 0.8158, 0.4828, 0.6978], ["H", "1a", 0.9193, 0.5658, 0.8622], ["F", "1a", 0.0318, 0.6059, 0.0762], ["F", "1a", 0.0766, 0.6525, 0.4002], ["F", "1a", 0.1989, 0.1889, 0.801], ["F", "1a", 0.2438, 0.225, 0.2802], ["F", "1a", 0.2965, 0.7368, 0.7275], ["F", "1a", 0.3615, 0.8606, 0.0337], ["F", "1a", 0.5684, 0.9802, 0.5566], ["F", "1a", 0.7004, 0.0343, 0.8804], ["F", "1a", 0.8183, 0.293, 0.1608], ["F", "1a", 0.8413, 0.3616, 0.4904]]}}, "notes_on_the_results": {"notes": ["DFT reaches this structure both by itself and after a learned potential has taken the relaxation's first steps. No distortion of lower symmetry was looked for, except any that an order of spins or orbitals brings, so the crystal may be unstable against one.", "Another state ties with parallel spins, which are shown by convention.", "The lowest orders that were compared lie within 1 meV per magnetic atom of each other, so in this method the crystal would order only below about 10 K, if at all, unless other pairs of spins couple more strongly.", "The crystal's relaxation moved far from the starting structure.", "Through its 4 F, Li shares corners with 4 V. Through its 1 O and 5 F, each V shares corners with 2 Li.", "The strongest bonds, judged by their lengths, form layers, and the shortest contact between those is H–F at 1.77 Å. Between atoms other than H it is O–F at 2.74 Å.", "The magnetic order is undecided, since the lowest states are too close to rank with confidence.", "The gap depends on the order: in r²SCAN+U+rVV10 and on the same k-points, another state, with opposed spins and no net moment, has a gap that is 0.08 eV wider.", "Occupations of the d shells' natural orbitals, out of 1 for each spin, with U = 1 eV on V: V1, majority 0.98, 0.31, 0.27, 0.20, 0.19 and minority 0.28, 0.26, 0.17, 0.16, 0.11; V2, 0.34 × 2, 0.26, 0.25 × 2 in both spins.", "The electrons with a U may settle in several states, and this is the lowest that a search found in this cell.", "The band gap is indirect, from the zone-boundary point k = (0.5, 0.5, 0.5) to the zone-boundary point k = (0, 0.5, 0.5). Both edges of the gap belong to the majority spin. The least direct gap within one spin lies at the zone-boundary point k = (0.5, 0.5, 0). Here k is in the reciprocal axes of the conventional cell."]}, "run_times": {"relaxation_and_ground_state": ["The learned potential PET-OMat, first guess at the structure, which DFT may not use (19 atoms): 32 s on 4 vCPUs (AMD EPYC).", "r²SCAN+U+rVV10 single point, 26 runs: from 13 s (19 atoms, 32 k-points, spin-polarised, light settings) to 4.1 min (19 atoms, 256 k-points, spin-polarised) on 4 vCPUs, summing to 34 min.", "r²SCAN+U+rVV10 single point (19 atoms, 256 k-points, spin-polarised): 32 s on 16 vCPUs (AMD EPYC).", "r²SCAN+U+rVV10 search for the lowest filling of the orbitals, 3 runs (19 atoms, spin-polarised, light settings): from 46 s (18 k-points) to 73 s (12 k-points) on 4 vCPUs (Intel Xeon), summing to 3.1 min.", "r²SCAN+U+rVV10 relaxation, 5 runs (19 atoms, spin-polarised): from 24 s (60 k-points, 2 steps) to 2.4 min (100 k-points, 13 steps) on 16 vCPUs (AMD EPYC), summing to 5.8 min.", "r²SCAN+U+rVV10 relaxation, 2 runs (spin-polarised, 2 steps): 5 s (19 atoms, 108 k-points) and 7 s (38 atoms, 112 k-points) on one H100 GPU.", "r²SCAN+U+rVV10 relaxation (19 atoms, 48 k-points, spin-polarised, 22 steps): 5.1 min on 4 vCPUs (Intel Xeon Platinum 8259CL).", "r²SCAN+U+rVV10 single point with band energies (19 atoms, 224 k-points, bands at 327 k-points, spin-polarised): 5 s on one H100 GPU.", "r²SCAN+U+rVV10 single point with band energies (19 atoms, 224 k-points, bands at 47 k-points, spin-polarised): 3.0 min on 4 vCPUs (Intel Xeon Platinum 8488C).", "Together these used 4.7 vCPU-hours and 16 s of an H100."]}}